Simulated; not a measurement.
{"material": "amorphous SiO₂/largely crystalline HfO₂ with an oxide layer of 75% Dy and 25% Y", "family": "dipole layers between amorphous silica and largely crystalline hafnia", "design": {"dopant": "Y", "codopant": "Dy", "share": 75}, "added_cations_1e14_per_cm2": {"Dy": 5.44, "Y": 1.81}, "method": "Learned potentials made this structure. NEP89 quenched the two films, and PET-MAD relaxed them, and then, with every mass set to 25 u, melted the middle of the stack at 5000 K, held it at 3200 K for 4.5 ps, cooled it to 1400 K in 9 ps and then to 100 K, and relaxed it. r²SCAN in our DFT code at 500 eV (PAW, Γ point, dipole correction) then relaxed it for up to 12 steps, towards 0.12 eV/Å. Atoms tagged 0 stayed where the potentials put them, and those tagged 2 moved as one body. The undoped stacks' and crystalline oxides' values were calculated beforehand in our DFT code, with the same PAW files. A threshold shift is the vacuum step of a blank, which is the same stack with a layer of HfO₂, less this stack's. The learned potential is poor for open 4f shells, so it melted Y in place of Dy, and only the DFT relaxation tells the two apart. There Dy is trivalent, with its 4f electrons held in the core, so their levels are left out of the gap.", "check_against_measurements": "This method missed its check: for six elements, differences between mean shifts were 0.32 V off, where 0.25 was allowed and predicting no change gives 0.44. That supports a large change's direction, and not its size. The other quantities are unchecked. Measured with Dy alone, in other stacks: about −0.25 V from a 1 nm cap, of which an unknown share reached the interface (Van Elshocht et al., Journal of Vacuum Science and Technology B 27, 209, 2009). Measured with Y alone, in other stacks: −0.14 V for 0.1 nm of its oxide, and −0.22 V for 0.7 nm (Zheng et al., IEEE Transactions on Electron Devices, 2022).", "limits": "There is no silicon channel, gate metal or fixed charge, and the layer was put at the interface by hand. The potentials have no explicit long-range electrostatics. PET-MAD's energies favour large dipoles more than r²SCAN's do, so it probably exaggerates differences between layers. The slab's free faces can set its gap. The melt's height is fixed by an assumed volume for each oxide, which the added thickness mostly repeats.", "note": "This is one small glass. Its step scatters from glass to glass by 0.6 to 1.2 V, depending on the layer, so only the mean of many is a prediction. A state's shares are as our DFT code divides it among the atoms, and another division would give other shares.", "caution": "Some of these results are doubtful; see the notes after them.", "zero_of_the_shifts": "The blank only adds HfO₂ to HfO₂, which should shift nothing, yet its vacuum step lies 0.26 ± 0.05 V from that of the stack with no layer, for an unknown cause. So the zero of these shifts is unsure by about that much, and those from the blank were mostly more negative than the measured ones.", "threshold_shift_of_all_cells_V": {"mean": -0.321, "standard_error": 0.068, "cells": 128, "mean_from_the_stack_with_no_layer": -0.056}, "r2SCAN": {"vacuum_step_hafnia_less_silica_eV": -0.928, "slab_gap_eV": 3.81, "highest_filled_state_shares": {"O": 0.94, "Si": 0.0, "Hf": 0.0, "Dy": 0.05, "Y": 0.0}, "lowest_empty_state_shares": {"O": 0.61, "Si": 0.27, "Hf": 0.02, "Dy": 0.1, "Y": 0.01}, "threshold_shift_V": -0.977, "largest_force_left_eV_per_angstrom": 0.247, "dopants": {"Dy": {"effective_coordination_number": 4.62, "oxygen_bond_angstrom": 2.22, "share_of_its_oxygens_on_Si": 0.7, "share_of_its_oxygens_on_Hf": 0.48}, "Y": {"effective_coordination_number": 5.92, "oxygen_bond_angstrom": 2.281, "share_of_its_oxygens_on_Si": 0.54, "share_of_its_oxygens_on_Hf": 0.54}}, "Si_O_Si_bridges": 35, "oxygens_on_one_Si": 25, "O_O_bonds": 0}, "structure_from_the_learned_potentials": {"cell_angstrom": [10.5, 10.5, 30.0], "elements": "O O O O O Si O Si O O O O Si O Si O Si O Si O O O O Si O Si Si Si O Si O O O Si O Si Si O Si Si O O Si O O Si O Si O O O O O O O Si Si O O O O Si O O O O O O Si O O Si O Hf O O O O Hf Hf O O Hf O O Hf O O Hf O Hf O O O O O Hf O Hf O O O O O O O Hf O O O Hf Hf Hf O O Hf O Hf Hf O O O Hf Hf Hf O O O O O O Hf Hf Hf O O Hf O O O O O O Hf O Dy O O O O Dy O O O Dy O Dy Dy O Y O Y O Dy", "tags": "00010111010101100110000000010110111000000010110111001100010111111011110112222121121122112121222212112222122121122112121222111122211211121111121211111111111111111111", "positions_angstrom": [[1.98, 3.914, 8.195], [7.871, 2.614, 8.313], [5.545, 5.747, 6.817], [3.293, 9.449, 10.565], [4.013, 0.08, 6.237], [4.638, 2.122, 11.396], [5.734, 3.22, 11.006], [2.372, 5.447, 11.098], [9.98, 6.447, 5.435], [6.73, 5.966, 13.247], [4.756, 4.007, 8.585], [3.889, 4.816, 18.487], [0.583, 4.335, 8.925], [8.034, 7.484, 10.673], [1.712, 0.59, 14.902], [0.914, 9.46, 9.174], [7.845, 2.907, 6.698], [6.234, 5.845, 15.806], [3.896, 10.381, 9.404], [8.814, 4.104, 6.177], [8.344, 1.584, 5.862], [6.611, 7.559, 8.494], [1.002, 4.284, 5.781], [5.262, 9.753, 6.853], [1.362, 9.98, 6.661], [8.335, 0.04, 6.385], [10.143, 5.045, 6.276], [0.333, 8.635, 13.772], [5.351, 8.254, 6.229], [3.193, 8.474, 17.391], [9.829, 8.702, 15.07], [2.798, 0.661, 8.488], [2.873, 6.937, 10.779], [3.838, 8.131, 11.346], [3.791, 2.103, 12.661], [9.176, 7.733, 6.074], [5.084, 4.227, 7.015], [10.095, 8.07, 7.37], [2.203, 3.553, 6.607], [0.196, 9.522, 7.726], [6.27, 3.27, 6.447], [4.989, 9.603, 8.44], [3.994, 3.45, 17.576], [9.394, 0.018, 7.64], [8.836, 1.019, 10.289], [5.118, 4.425, 10.088], [2.123, 1.965, 6.302], [0.831, 5.544, 13.682], [1.149, 1.961, 14.292], [3.634, 4.5, 10.738], [6.756, 10.362, 6.724], [8.835, 9.25, 5.456], [1.495, 9.746, 14.008], [1.061, 0.333, 16.383], [10.26, 2.956, 9.097], [2.582, 0.539, 6.889], [6.294, 7.138, 6.947], [2.047, 5.09, 12.639], [7.734, 7.048, 6.266], [3.792, 7.693, 18.705], [4.74, 4.54, 14.102], [6.263, 4.917, 14.45], [4.195, 8.287, 16.113], [0.964, 7.153, 13.721], [4.68, 1.053, 10.24], [10.331, 5.324, 7.878], [8.405, 3.693, 10.713], [0.998, 5.124, 10.281], [8.79, 2.515, 9.688], [9.871, 5.053, 13.17], [3.7, 4.014, 6.199], [6.56, 7.258, 10.056], [8.75, 2.562, 16.647], [1.849, 7.374, 23.037], [5.346, 0.691, 24.565], [0.098, 1.005, 22.738], [5.345, 3.498, 24.503], [9.897, 7.796, 18.418], [8.849, 2.124, 23.032], [5.762, 1.096, 19.164], [3.915, 2.333, 18.874], [1.846, 0.692, 24.56], [3.395, 3.773, 20.462], [3.887, 8.099, 12.922], [5.35, 8.752, 24.511], [5.35, 7.375, 23.041], [8.722, 10.351, 16.807], [10.428, 10.387, 18.719], [3.599, 10.04, 24.136], [5.185, 10.011, 20.222], [0.1, 10.042, 24.134], [5.209, 4.871, 20.733], [3.598, 1.006, 22.745], [8.849, 5.939, 24.562], [5.344, 5.938, 24.565], [7.102, 8.783, 22.56], [8.91, 1.284, 18.246], [0.098, 6.258, 22.743], [4.758, 10.316, 15.95], [7.412, 3.821, 14.774], [1.847, 5.938, 24.558], [3.598, 6.258, 22.742], [1.845, 3.499, 24.497], [7.098, 6.259, 22.749], [8.79, 5.364, 17.157], [3.592, 3.528, 22.547], [0.096, 4.788, 24.127], [7.607, 0.058, 19.508], [0.098, 8.779, 22.557], [8.851, 1.401, 13.79], [0.134, 3.594, 20.422], [3.594, 4.788, 24.129], [5.347, 2.124, 23.036], [7.256, 2.559, 18.741], [1.928, 7.609, 20.951], [7.1, 10.041, 24.141], [5.612, 2.299, 20.864], [1.847, 2.123, 23.029], [6.992, 8.85, 20.411], [1.852, 8.75, 24.506], [8.847, 3.5, 24.501], [0.093, 3.529, 22.544], [8.578, 6.355, 18.798], [5.243, 6.216, 19.263], [10.393, 9.151, 17.015], [9.022, 4.93, 20.17], [7.096, 3.532, 22.55], [7.098, 1.009, 22.751], [8.85, 8.751, 24.514], [8.719, 7.8, 20.839], [8.81, 2.461, 20.937], [7.096, 4.789, 24.134], [7.175, 3.71, 20.466], [3.485, 8.818, 20.496], [5.312, 7.541, 20.903], [8.853, 0.692, 24.562], [7.333, 4.002, 16.907], [1.889, 2.33, 20.87], [2.141, 10.112, 20.036], [6.864, 7.559, 18.849], [6.096, 9.512, 14.659], [3.607, 8.782, 22.555], [5.929, 0.659, 17.212], [8.85, 7.378, 23.042], [6.174, 5.642, 10.243], [5.303, 7.474, 14.371], [1.75, 4.786, 20.253], [3.336, 0.853, 15.039], [1.68, 8.167, 17.091], [5.395, 8.028, 10.827], [9.682, 3.082, 14.657], [1.165, 4.634, 14.942], [9.922, 9.002, 12.503], [6.805, 5.026, 18.772], [9.622, 9.585, 10.489], [5.373, 3.361, 16.803], [8.204, 10.253, 14.702], [8.281, 5.466, 11.781], [0.04, 2.494, 18.754], [0.227, 8.809, 20.303], [2.73, 3.007, 16.721], [2.968, 3.328, 14.478], [3.474, 10.078, 17.641], [1.85, 1.15, 18.461]]}, "structure_after_r2SCAN": {"cell_angstrom": [10.5, 10.5, 30.0], "elements": "O O O O O Si O Si O O O O Si O Si O Si O Si O O O O Si O Si Si Si O Si O O O Si O Si Si O Si Si O O Si O O Si O Si O O O O O O O Si Si O O O O Si O O O O O O Si O O Si O Hf O O O O Hf Hf O O Hf O O Hf O O Hf O Hf O O O O O Hf O Hf O O O O O O O Hf O O O Hf Hf Hf O O Hf O Hf Hf O O O Hf Hf Hf O O O O O O Hf Hf Hf O O Hf O O O O O O Hf O Dy O O O O Dy O O O Dy O Dy Dy O Y O Y O Dy", "tags": "00010111010101100110000000010110111000000010110111001100010111111011110112222121121122112121222212112222122121122112121222111122211211121111121211111111111111111111", "positions_angstrom": [[1.98, 3.914, 8.195], [7.871, 2.614, 8.313], [5.545, 5.747, 6.817], [3.339, 9.568, 10.626], [4.013, 0.08, 6.237], [4.543, 2.146, 11.342], [5.587, 3.311, 11.053], [2.305, 5.608, 11.092], [9.98, 6.447, 5.435], [6.679, 5.995, 13.23], [4.756, 4.007, 8.585], [4.02, 4.988, 18.531], [0.583, 4.335, 8.925], [7.965, 7.556, 10.742], [1.828, 0.661, 14.931], [0.914, 9.46, 9.174], [7.845, 2.907, 6.698], [6.088, 5.991, 15.74], [3.924, 10.415, 9.401], [8.814, 4.104, 6.177], [8.344, 1.584, 5.862], [6.611, 7.559, 8.494], [1.002, 4.284, 5.781], [5.262, 9.753, 6.853], [1.362, 9.98, 6.661], [8.335, 0.04, 6.385], [10.143, 5.045, 6.276], [0.408, 8.713, 13.821], [5.351, 8.254, 6.229], [3.369, 8.657, 17.419], [9.982, 8.715, 15.165], [2.798, 0.661, 8.488], [2.562, 7.184, 10.954], [3.767, 8.201, 11.395], [3.486, 2.144, 12.446], [9.176, 7.733, 6.074], [5.084, 4.227, 7.015], [10.095, 8.07, 7.37], [2.203, 3.553, 6.607], [0.196, 9.522, 7.726], [6.27, 3.27, 6.447], [4.989, 9.603, 8.44], [4.131, 3.626, 17.612], [9.394, 0.018, 7.64], [8.855, 1.004, 10.269], [5.109, 4.514, 10.066], [2.123, 1.965, 6.302], [0.833, 5.613, 13.643], [1.169, 1.999, 14.344], [3.672, 4.916, 10.631], [6.756, 10.362, 6.724], [8.835, 9.25, 5.456], [1.592, 9.802, 14.053], [1.24, 0.426, 16.436], [10.26, 2.956, 9.097], [2.582, 0.539, 6.889], [6.294, 7.138, 6.947], [2.038, 5.103, 12.608], [7.734, 7.048, 6.266], [3.96, 7.893, 18.748], [4.903, 4.231, 14.084], [6.263, 4.961, 14.474], [4.382, 8.489, 16.142], [0.978, 7.225, 13.6], [4.763, 1.099, 10.177], [10.331, 5.324, 7.878], [8.38, 3.654, 10.738], [0.976, 5.168, 10.259], [8.789, 2.511, 9.688], [9.87, 5.125, 13.143], [3.7, 4.014, 6.199], [6.532, 7.251, 10.052], [8.92, 2.757, 16.71], [1.989, 7.572, 23.099], [5.486, 0.889, 24.627], [0.238, 1.202, 22.8], [5.486, 3.696, 24.565], [10.078, 7.939, 18.499], [8.99, 2.322, 23.094], [5.903, 1.286, 19.206], [4.029, 2.506, 18.91], [1.986, 0.889, 24.622], [3.536, 3.938, 20.512], [3.986, 8.195, 12.958], [5.49, 8.949, 24.573], [5.49, 7.573, 23.104], [8.909, 10.512, 16.764], [10.564, 10.533, 18.745], [3.74, 10.238, 24.198], [5.329, 10.202, 20.264], [0.24, 10.24, 24.196], [5.318, 5.066, 20.806], [3.738, 1.204, 22.807], [8.989, 6.137, 24.624], [5.484, 6.136, 24.627], [7.243, 8.981, 22.622], [9.051, 1.407, 18.25], [0.238, 6.456, 22.805], [4.92, 10.522, 15.979], [7.552, 4.053, 14.884], [1.987, 6.136, 24.62], [3.738, 6.456, 22.804], [1.985, 3.696, 24.56], [7.238, 6.457, 22.812], [8.83, 5.637, 17.17], [3.732, 3.726, 22.61], [0.236, 4.985, 24.189], [7.748, 0.219, 19.533], [0.238, 8.976, 22.619], [8.813, 1.554, 13.821], [0.283, 3.745, 20.473], [3.735, 4.986, 24.191], [5.487, 2.322, 23.098], [7.434, 2.718, 18.807], [2.072, 7.805, 21.01], [7.24, 10.239, 24.203], [5.75, 2.489, 20.902], [1.987, 2.321, 23.091], [7.122, 9.03, 20.465], [1.992, 8.947, 24.568], [8.987, 3.698, 24.563], [0.234, 3.727, 22.606], [8.71, 6.547, 18.865], [5.372, 6.382, 19.326], [10.557, 9.268, 17.069], [9.182, 5.089, 20.2], [7.237, 3.73, 22.612], [7.239, 1.207, 22.813], [8.99, 8.948, 24.576], [8.851, 7.984, 20.896], [8.954, 2.643, 21.016], [7.237, 4.987, 24.196], [7.336, 3.878, 20.527], [3.635, 8.997, 20.554], [5.454, 7.731, 20.963], [8.993, 0.89, 24.624], [7.494, 4.158, 16.991], [2.027, 2.496, 20.925], [2.294, 10.277, 20.046], [6.998, 7.739, 18.908], [6.258, 9.701, 14.685], [3.747, 8.98, 22.617], [6.09, 0.835, 17.255], [8.99, 7.575, 23.104], [6.303, 5.606, 10.181], [5.471, 7.674, 14.388], [1.89, 4.946, 20.308], [3.452, 0.972, 15.001], [1.86, 8.32, 17.116], [5.228, 7.871, 10.725], [9.724, 3.19, 14.676], [1.179, 4.74, 14.925], [9.9, 9.215, 12.654], [6.945, 5.196, 18.864], [9.631, 9.587, 10.541], [5.559, 3.521, 16.936], [8.383, 10.293, 14.639], [8.236, 5.461, 11.781], [0.17, 2.627, 18.814], [0.372, 8.995, 20.366], [2.904, 3.176, 16.707], [2.963, 3.399, 14.433], [3.632, 10.268, 17.651], [1.984, 1.314, 18.495]]}, "notes_on_the_results": {"known_limit": "Where our DFT code holds a lanthanide's 4f shell in the core, it uses pslibrary's PAW files with an added f projector. That projector was set by agreement with VASP, so a repeat in VASP isn't wholly independent. "}, "run_times": ["melt and quench of 2 cells with the learned potential PET-MAD, 64 runs (164 atoms): 2,912 to 4,964 s each on 4 vCPUs (AMD EPYC, Intel Xeon).", "r²SCAN relaxation in our DFT code, 128 runs (164 atoms): 131 to 1,145 s each on 16 vCPUs (AMD EPYC, Intel Xeon).", "HSE06 single point in our DFT code, 4 runs (164 atoms): 548 to 1,209 s each on 16 vCPUs (AMD EPYC, Intel Xeon)."]}